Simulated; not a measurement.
{"formula": "Na2ZnO2", "space_group": "P2_1/c", "property": "effective masses", "method": {"name": "r²SCAN without spin–orbit coupling or phonons, as the bare bands' conductivity masses, averaged over each edge's carriers at 300 K", "program": "The DFT code and BoltzTraP2 26.3.1", "known_error": "In our tests against HSE06 with spin–orbit coupling, r²SCAN's mean masses were 8% off for the electrons of 12 semiconductors and 13% off for the holes of nine, which were mostly too light."}, "notes": ["A carrier's mass is the harmonic mean over directions.", "The distance to the next band is the least at one k-point, among the states within 0.1 eV of the edge.", "The remaining notes are on the crystal's structure and ground state.", "The gap of an oxide of Zn, Cd, In or tetravalent Sn in r²SCAN is often half the real one."], "caution": "The crystal's structure or ground state is in some doubt; see the notes after the results.", "structure": {"cell": {"a": 7.701, "b": 5.951, "c": 5.67, "beta": 95.09}, "sites": [["Na", "4e", 0.0271, 0.2422, 0.0082], ["Na", "4e", 0.3256, 0.6472, 0.9333], ["Zn", "4e", 0.3647, 0.108, 0.8566], ["O", "4e", 0.1489, 0.5345, 0.2529], ["O", "4e", 0.4395, 0.1208, 0.2017]], "relaxed_in": "r²SCAN", "starting_structure": "a calculated one from the Materials Project"}, "values": {"electron_mass_mₑ": 0.34, "electron_masses_by_direction_mₑ": {"at 22° from the normal to the ab plane": 0.32, "along b": 0.34, "at 13° from [10−1]": 0.35}, "electron_density_of_states_mass_mₑ": 0.33, "effective_density_of_conduction_states_at_300_K_per_cm3": 4.8e+18, "conduction_bottom_at": "Γ", "distance_to_the_next_conduction_band_eV": 2.6, "hole_mass_mₑ": 2.9, "hole_masses_by_direction_mₑ": {"at 23° from the normal to the ab plane": 1.9, "along b": 3.2, "at 11° from [10−1]": 5.0}, "hole_density_of_states_mass_mₑ": 3.3, "effective_density_of_valence_states_at_300_K_per_cm3": 1.5e+20, "valence_top_at": "Γ", "distance_to_the_next_valence_band_eV": 0.0}, "ground_state": {"method": "r²SCAN", "program": "dft", "energy_above_hull_meV_per_atom": 0, "magnetic_order": "none"}, "notes_on_the_results": {"notes": ["The remaining notes are on the crystal's structure and ground state.", "Learned potentials relaxed some other structures of this formula and put them higher, and DFT didn't calculate them, so one may still be lower."]}, "run_times": {"this_property": ["r²SCAN single point with band energies, 6 runs (20 atoms, 36 k-points): from 6 s (bands at 62 k-points) to 18 s (bands at 320 k-points) on 16 vCPUs (AMD EPYC), summing to 78 s.", "BoltzTraP2, band interpolation and Boltzmann transport (20 atoms, 7 bands, 562 irreducible k-points): 36 s on 4 vCPUs (AMD EPYC).", "Together these used 23 vCPU-minutes."]}}